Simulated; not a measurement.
{"formula": "K2TcI6", "space_group": "P2_1/c", "property": "electric field gradients and quadrupole couplings", "method": {"name": "r²SCAN+rVV10", "program": "dft", "known_error": "In our tests on 74 crystals, none a known magnet or with a U, 83 quadrupole couplings lay typically 10% from the measured ones, but small ones can be far off, and in four salts with nearly degenerate d orbitals Fe's Mössbauer splittings were mostly 1.6 to 3 times too large."}, "notes": ["The gradients are for atoms at rest. Vzz is the tensor's principal value of largest size. A coupling is the size of eQVzz/h, for the isotope's tabulated quadrupole moment Q (Stone, IAEA, INDC(NDS)-0833, 2021). A site's number counts its element's sites in the structure's order.", "Spin–orbit coupling is left out, which can move the gradients at and beside I. In our tests it moved some heavy elements' by next to nothing, and Bi's in Bi₂Se₃ by over half.", "The gradients are those of the magnetic state, whose order, uneven filling of the orbitals or slight distortion can give a site a gradient or an asymmetry that the structure's symmetry forbids. Where it makes a site's atoms differ, the largest is given. An NQR line leaves out the hyperfine field of that order, which would split it.", "The remaining notes are on the crystal's structure and ground state.", "Without a U, the gap in r²SCAN+rVV10 of a compound with moments on an open d shell can be several times too narrow.", "With spin–orbit coupling a gap in r²SCAN+rVV10 is usually too narrow, so it needn't be nearer the real one than the gap without.", "r²SCAN+rVV10 can choose the wrong magnetic order, or give one to a crystal that really has none."], "caution": "Some of these results are doubtful; see the notes after them.", "structure": {"cell": {"a": 7.715, "b": 7.965, "c": 13.52, "beta": 124.19}, "sites": [["K", "4e", 0.2777, 0.0705, 0.7508], ["Tc", "2a", 0, 0, 0], ["I", "4e", 0.1696, 0.501, 0.7408], ["I", "4e", 0.2216, 0.7128, 0.0288], ["I", "4e", 0.3259, 0.1943, 0.0361]], "relaxed_in": "r²SCAN+rVV10", "starting_structure": "a measured one from the Crystallography Open Database"}, "values": {"sites": {"K": {"Vzz_1e21_V_per_m2": 0.45, "asymmetry": 0.95, "isotope": "39K", "quadrupole_coupling_size_MHz": 0.655, "highest_NQR_line_MHz": 0.373}, "Tc": {"Vzz_1e21_V_per_m2": -0.59, "asymmetry": 0.49, "isotope": "99Tc", "quadrupole_coupling_size_MHz": 1.84, "highest_NQR_line_MHz": 0.301}, "I1": {"Vzz_1e21_V_per_m2": 47.9, "asymmetry": 0.05, "Vzz_axis": "towards a neighbouring Tc", "isotope": "127I", "quadrupole_coupling_size_MHz": 797, "highest_NQR_line_MHz": 239}, "I2": {"Vzz_1e21_V_per_m2": 48.4, "asymmetry": 0.09, "Vzz_axis": "towards a neighbouring Tc", "isotope": "127I", "quadrupole_coupling_size_MHz": 806, "highest_NQR_line_MHz": 241}, "I3": {"Vzz_1e21_V_per_m2": 48.2, "asymmetry": 0.06, "Vzz_axis": "towards a neighbouring Tc", "isotope": "127I", "quadrupole_coupling_size_MHz": 801, "highest_NQR_line_MHz": 240}}}, "ground_state": {"method": "r²SCAN+rVV10", "program": "dft", "energy_above_hull_meV_per_atom": 0, "magnetic_order": "antiferromagnetic"}, "notes_on_the_results": {"notes": ["By Löwdin's projections, I1's p orbital along the axis of Vzz holds 1.57 electrons, and the two across it 1.90 each on average; I2's p orbital along the axis of Vzz holds 1.57 electrons, and the two across it 1.90 each on average; I3's p orbital along the axis of Vzz holds 1.57 electrons, and the two across it 1.91 each on average. These counts move charge from anions to cations, so they compare only between sites with like neighbours, and to about 0.03 electron. In our tests such counts followed large changes of a gradient, but not always those of about 10%.", "Where the asymmetry is near 1, Vzz's sign and axis say little.", "The remaining notes are on the crystal's structure and ground state.", "An estimate puts this formula's other structure higher. It rests on a stored DFT result in the DFT code's r²SCAN, shifted by a fit to the scale of the DFT code's r²SCAN+rVV10. Only the shift depends on a structure that a learned potential relaxed.", "The ground state's band edges weren't searched for again with spin–orbit coupling, so its gap with that may be too wide."]}, "run_times": {"this_property": ["r²SCAN+rVV10 single point with electric field gradients (18 atoms, 60 k-points, spin-polarised): 75 s on 16 vCPUs (AMD EPYC).", "r²SCAN+rVV10 single point (18 atoms, 60 k-points, spin-polarised): 1.8 min on 16 vCPUs (AMD EPYC).", "Together these used 49 vCPU-minutes."]}}